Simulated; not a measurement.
{"title": "Diffusion of Cu through Ni₃Si, by Ni vacancies", "series": ["Cu in silicides, on a metal's site", "Guests in Ni₃Si, on the Ni site"], "method": "Plane-wave PAW DFT in our DFT code, in a neutral periodic cell of the ideal crystal, of fixed size, at 0 K, with no zero-point energy or spin–orbit coupling. The learned potential PET-MAD-S 1.6 proposed starting structures, and gives none of the values. r²SCAN relaxed them with quicker settings: a 2×2×2 k-mesh, a smearing of 0.2 eV, coarser grids, larger cores for a host's late metals, and plane waves that fade out around 390 eV. r²SCAN's energies are single points at those structures, on a 7×7×7 mesh (interpolated from a coarser one) with that cutoff at 510 eV and a search for lower electronic and magnetic states, and are extrapolated from a smearing of 0.1 eV to none. PBEsol, RPBE and optB86b-vdW gave single points on the coarse mesh, with spin only where r²SCAN has moments and with those structures stretched to each one's own lattice, and take r²SCAN's correction for the mesh.", "search": "The potential found 9 forms and tried 45 paths between them. r²SCAN then made 10 relaxations, screened the saddles that could matter by single points, and made 6 climbing-image elastic bands, from bent starts. No saddle's vibrations were calculated. The search allows one vacancy, within 4.5 Å of the guest, and at most one host atom on a wrong site, so it leaves out clusters of vacancies. This is diffusion through the perfect lattice, while in a real film grain boundaries are often much faster.", "definitions": "The migration barrier is the highest saddle of the lowest path found on which the guest can travel without end, over the defect's lowest form. The pair has to travel as a whole, so the vacancy must also get round the guest, or leave it and come back. A binding energy is positive where the two attract. The activation energies are the highest saddle over the lone guest on its site, with and without the cost of making the vacancy, and hold at low temperature while few guests are paired. But where a vacancy costs less than the binding energy, most guests on these sites are paired in equilibrium, so the one with equilibrium vacancies counts from the pair, and equals the migration barrier. Clusters aren't allowed for. A guest that prefers another sort of site has to pay that difference too. A removed host atom goes to a reservoir at either of two limits. Each is where the host meets that pure element (face-centred cubic Ni; diamond-cubic Si) or, if that comes first, where the other element's vacancies cost nothing. Each method has its own limits, which are named as in r²SCAN. These are outer bounds, which ignore antisites, the host's other compounds and any that the guest would form. A relaxation volume is by how much the defect would swell a free crystal, and directions are on the conventional cell's three axes.", "known_errors": "Against measurements, the main method's activation energies with equilibrium vacancies, taken at a pure element's chemical potential or midway between the two and not at these records' narrower limits, were 51% off on average (2.25 eV, and at worst 101% too high, for Mo in MoSi₂) for 10 cases in TiC, ZrC, NbC, NiAl, MoSi₂, TiSi₂, CoSi₂ and TiN, and 9 were too high. That misses our mark for the values. The other functionals erred alike. The cell's size and the search's limits explain a part. The rest, which wasn't tested, is probably that real samples are off stoichiometry, and diffuse by clusters of defects or along boundaries. So diffusion in a real film may be many decades faster. The barrier wasn't checked apart from the other terms. In tests, a final mesh 1.6 times as dense moved 9 barriers by 0.01 eV on average (0.4% of their size, and 0.03 eV at most), and 21 vacancies' formation energies by 0.03 eV on average (1.4% of their size, and 0.13 eV at most). Cells of twice the size moved 14 barriers by 0.09 eV on average (3.0% of their size, and 0.39 eV at most), and 12 vacancies' formation energies by 0.07 eV on average (2.3% of their size, and 0.29 eV at most). VASP in our DFT code's place moved 7 barriers by 0.01 eV on average (0.3% of their size, and 0.02 eV at most), and 4 vacancies' formation energies by 0.01 eV on average (0.3% of their size, and 0.02 eV at most). The search can miss a lower path or form. Of 53 routes that a test searched again, twice as hard and with other potentials, 4 ended with a saddle or a resting form over 0.1 eV lower, and 2 with one that much higher, by up to 23% of the barrier. Binding energies are less sure in proportion. The denser mesh moved 7 of them by 0.03 eV on average (9% of their size, and 0.06 eV at most), and the larger cells moved 10 by 0.04 eV (10%, and 0.14 eV at most).", "doubts": ["Some of these results are doubtful; see the notes after them."], "host": {"name": "Ni₃Si", "structure": "Cu₃Au type", "space_group": "Pm-3m (221)", "r²SCAN lattice constants, Å": [3.464, 3.464, 3.464], "r²SCAN bulk modulus, GPa": 240, "supercell": "108 sites, at least 10.39 Å from their images", "formation energy, eV per atom": {"r²SCAN": -0.43, "PBEsol": -0.53, "RPBE": -0.43, "optB86b-vdW": -0.45}, "r²SCAN mean Bader charges, e": {"Ni": -0.16, "Si": 0.47}, "r²SCAN chemical potentials, in eV from the pure elements'": {"Ni-rich": {"Ni": 0.0, "Si": -1.74}, "Si-rich": {"Ni": -0.58, "Si": 0.0}}}, "values": {"migration barrier, eV": {"r²SCAN": 1.14, "PBEsol": 1.11, "RPBE": 0.92, "optB86b-vdW": 0.98}, "vacancy's formation energy, eV": {"against pure Ni": {"r²SCAN": 1.57, "PBEsol": 1.7, "RPBE": 1.43, "optB86b-vdW": 1.56}, "Ni-rich": {"r²SCAN": 1.57, "PBEsol": 1.7, "RPBE": 1.43, "optB86b-vdW": 1.56}, "Si-rich": {"r²SCAN": 0.99, "PBEsol": 1.0, "RPBE": 0.86, "optB86b-vdW": 0.96}}, "activation energy with equilibrium vacancies, eV": {"Ni-rich": {"r²SCAN": 2.63, "PBEsol": 2.74, "RPBE": 2.27, "optB86b-vdW": 2.47}, "Si-rich": {"r²SCAN": 2.05, "PBEsol": 2.03, "RPBE": 1.71, "optB86b-vdW": 1.87}}, "binding energy of the lowest pair, eV": {"r²SCAN": 0.08, "PBEsol": 0.07, "RPBE": 0.07, "optB86b-vdW": 0.07}, "activation energy at a fixed concentration of vacancies, eV": {"r²SCAN": 1.06, "PBEsol": 1.03, "RPBE": 0.84, "optB86b-vdW": 0.91}, "r²SCAN binding energy of a pair 4.24 Å apart, eV": -0.01, "the path's highest hop that moves the guest": {"in which": "the guest moves 2.29 Å", "its top over the lowest pair, eV": {"r²SCAN": 0.83, "PBEsol": 0.82, "RPBE": 0.65, "optB86b-vdW": 0.71}}, "directions": "That barrier is for travel in all three dimensions.", "agreement": "r²SCAN, PBEsol, RPBE and optB86b-vdW put the migration barrier from 0.92 to 1.14 eV, a spread of 19% of r²SCAN's value."}, "rates": {"about": "Each is log₁₀ of a rate in s⁻¹, as ν exp(−E/kT) with that functional's energy. ν is 4.2 THz, the frequency in a sine-shaped well of the limiting hop's r²SCAN height, length and mass. That leaves out the entropy and the number of equivalent hops, which can add two or more decades, and an error of 0.1 eV is 0.75 decades at 400 °C.", "one pair's passages over the highest saddle": {"100 °C": {"r²SCAN": -2.7, "PBEsol": -2.3, "RPBE": 0.2, "optB86b-vdW": -0.7}, "400 °C": {"r²SCAN": 4.1, "PBEsol": 4.3, "RPBE": 5.8, "optB86b-vdW": 5.3}, "800 °C": {"r²SCAN": 7.3, "PBEsol": 7.4, "RPBE": 8.3, "optB86b-vdW": 8.0}}}, "the lowest form, in r²SCAN": {"form": "The guest is on a site of Ni, 0.09 Å from its centre. Empty site: Ni (2.4 Å from the guest).", "guest's nearest atoms' distances, Å": {"Ni": [2.41, 2.41, 2.42, 2.45, 2.46, 2.46, 2.51], "Si": [2.46, 2.46, 2.54, 2.54]}, "guest's Bader charge, e": -0.02, "guest's Bader volume, Å³": 10.9, "guest's moment, μB": 0.0, "relaxation volume, Å³": -2.1, "atoms around the guest (x y z from it, Å)": "Ni 1.72 0.02 1.68; Ni -1.72 0.02 1.68; Ni 0.00 -1.66 -1.76; Ni 0.00 1.78 1.68; Ni 1.73 0.08 -1.75; Ni -1.73 0.08 -1.75; Si 1.78 -1.70 -0.04; Si -1.78 -1.70 -0.04; Ni 0.00 1.81 -1.74; Si -1.76 1.83 -0.03; Si 1.76 1.83 -0.03; Ni 0.00 -3.33 -0.01; Ni 0.00 0.02 3.40; Ni 3.47 0.08 -0.03; Ni -3.47 0.08 -0.03; Ni 0.00 0.08 -3.49"}, "the highest saddle, in r²SCAN": {"on a hop in which": "an atom of Ni moves 2.31 Å", "that atom's nearest atoms' distances, Å": {"Si": [2.21, 2.21], "Ni": [2.34, 2.34, 2.55, 2.77, 2.78], "Cu": [2.53]}, "guest's nearest atoms' distances, Å": {"Ni": [2.41, 2.41, 2.41, 2.46, 2.46, 2.46, 2.48, 2.53], "Si": [2.51, 2.51, 2.55, 2.55]}, "guest's Bader charge, e": 0.0, "guest's Bader volume, Å³": 10.4, "guest's moment, μB": 0.0, "relaxation volume, Å³": -0.1, "atoms around the guest (x y z from it, Å)": "Ni 0.00 -1.69 -1.71; Ni 1.70 -0.05 1.71; Ni -1.70 -0.05 1.71; Ni 0.00 1.76 1.72; Ni 1.74 0.06 -1.74; Ni -1.74 0.06 -1.74; Ni 0.00 1.78 -1.73; Si 1.75 1.81 -0.01; Si -1.75 1.81 -0.01; Ni 0.00 -2.42 0.73; Si 1.92 -1.67 -0.06; Si -1.92 -1.67 -0.06; Ni 0.00 -0.01 3.43; Ni 0.00 0.05 -3.46; Ni 3.48 0.07 -0.01; Ni -3.48 0.07 -0.01"}, "path": {"about": "Energies here are r²SCAN's with the quicker settings, over form A, which is the lowest with the final ones. These hops can be repeated without end, and each round advances the guest by 2.0 Å along [1 -1 1] on average.", "forms": {"A": {"energy, eV": 0.0, "form": "The guest is on a site of Ni, 0.09 Å from its centre. Empty site: Ni (2.4 Å from the guest)."}, "B": {"energy, eV": 0.1, "form": "The guest is on a site of Ni, 0.01 Å from its centre. Empty site: Ni (3.5 Å from the guest)."}}, "hops": [{"from": "A", "to": "B", "in which": "an atom of Ni moves 2.31 Å", "top, eV": 1.15}, {"from": "B", "to": "A", "in which": "an atom of Ni moves 2.31 Å", "top, eV": 1.15}, {"from": "A", "to": "A", "in which": "an atom of Ni moves 2.36 Å", "top, eV": 1.13}, {"from": "A", "to": "A", "in which": "the guest moves 2.29 Å", "top, eV": 0.85}]}, "notes_on_the_results": {"doubts": ["A host atom's hop limits the path, and atoms can take wrong sites well under its top. Cycles with two host atoms on wrong sites weren't tried, so the barrier is an upper bound."]}, "run_times": ["r²SCAN relaxation of the perfect supercell, in our DFT code (108 atoms): 38 s on 16 vCPUs (AMD EPYC).", "r²SCAN single points at the full cutoff, on the fine mesh with a search for lower electronic states, and on the coarse mesh, in our DFT code, 10 runs (107 to 108 atoms): 51 to 90 s each on one H100.", "single points in PBEsol, RPBE, optB86b-vdW, in our DFT code, 4 runs (107 to 108 atoms): 10 to 126 s each on one H100.", "relaxations of a reference crystal or molecule in each functional, in our DFT code, 8 runs (1 to 8 atoms): 6 to 20 s each on 8 vCPUs (AMD EPYC).", "a search for forms and paths with the learned potential PET-MAD-S 1.6, which only proposes structures (107 atoms): 454 s on 8 vCPUs (AMD EPYC).", "a stretch of the search for the lowest path, which is many r²SCAN relaxations and elastic bands, in our DFT code (107 atoms): 118 s on one H100.", "a search for single sites' forms with the learned potential PET-MAD-S 1.6, which only proposes structures, 2 runs (107 to 108 atoms): 122 to 270 s each on 4 vCPUs (Intel Xeon).", "r²SCAN relaxations of one site, in our DFT code, 2 runs (107 to 108 atoms): 44 to 102 s each on 8 vCPUs (AMD EPYC)."]}